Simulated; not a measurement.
{"formula": "Sc5MgPd6", "space_group": "Immm", "property": "electric field gradients and quadrupole couplings", "method": {"name": "r²SCAN", "program": "dft", "known_error": "In our tests on 74 crystals, 83 quadrupole couplings of various elements lay typically 10% from the measured ones, and within 25% four times in five, though small ones can be far off."}, "caution": "Some of these results are doubtful; see the notes after them.", "values": {"sites": null}, "structure": {"cell": {"a": 4.645, "b": 6.525, "c": 13.913}, "sites": [["Sc", "2a", 0, 0, 0], ["Sc", "4i", 0, 0, 0.3382], ["Sc", "4j", 0.5, 0, 0.1675], ["Mg", "2d", 0.5, 0, 0.5], ["Pd", "4h", 0, 0.2588, 0.5], ["Pd", "8l", 0, 0.2463, 0.1695]], "relaxed_in": "r²SCAN", "starting_structure": "a calculated one from the Alexandria database"}, "ground_state": {"method": "r²SCAN", "program": "dft", "energy_above_hull_meV_per_atom": 0, "magnetic_order": "none"}, "notes_on_the_results": {"notes": ["The gradients are for atoms at rest. Vzz is the tensor's principal value of largest size, in 10²¹ V/m², and η its asymmetry. C_Q is the size of eQVzz/h, for ⁴⁵Sc, which has spin 7/2 and Q = −220 mb (Stone, IAEA, INDC(NDS)-0833, 2021). A site's number counts its element's sites in the structure's order. None is given as a value, since a gradient at Sc didn't settle.", "At Sc1, Vzz = −1.12 along a and η = 0.15, so ⁴⁵Sc has C_Q = 5.95 MHz and its highest NQR line at 1.27 MHz. A coarser mesh of k-points changes it by 7%.", "At Sc2, Vzz = +0.37 along a and η = 0.55, so ⁴⁵Sc has C_Q = 1.97 MHz and its highest NQR line at 0.408 MHz. A coarser mesh of k-points changes it by 12%.", "The gradient at Sc3 didn't settle, since its Vzz of about +0.09 changes by 0.08 on a coarser mesh of k-points.", "Vzz at other sites: Mg −0.06 (with η = 0.91, so of unsure sign), Pd1 +3.31, Pd2 −1.77.", "At another element's site that isn't called unsure, a coarser mesh of k-points may change the gradient by up to a quarter, or by 0.04 × 10²¹ V/m² where it is small."]}, "run_times": {"this_property": ["r²SCAN single point with electric field gradients, 2 runs (12 atoms): 9 s (432 k-points) and 11 s (960 k-points) on 16 vCPUs (AMD EPYC)."]}}